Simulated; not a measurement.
{"series": "exchange with a surface group, as the strain changes (reaction: Si₂H₆(g) + H* → SiH₃* + SiH₄(g); crystal: Si; face: (001)-2×1; cover of the other sites: H; at a surface Si atom)", "what_changes": "the strain", "about": "These values are gathered from the members' own records, and the series may have further members that aren't given here. A pair of members is compared in the methods that have both. The methods disagree on it if two put it in opposite orders, each by more than any stated margin, and it's otherwise too close to tell if one is within that margin. Signs are counted likewise. A percentage is null where the mean size is within the margin. Agreement between methods doesn't show that they're right.", "quantities": [{"quantity": "the barrier from the lowest earlier minimum on the surface to the saddle, in eV", "methods_and_checks": ["Plane-wave PAW DFT on slabs in the DFT code, with no zero-point terms. A learned potential proposed the structures, r²SCAN+rVV10 converged them, and any other method is a single point on those. This sort of step hasn't been checked against measurements. Where 17 of our saddles' energies from the gas were set against experiments, mostly for small molecules on silicon and metals, r²SCAN+rVV10 was off by 0.38 eV on average (70% of their mean size), and too low in 16. On the same structures the error was 0.30 eV (55%) in rev-vdW-DF2, 0.28 eV (51%) in RPBE. RPBE has no dispersion term, so can put a state that dispersion binds, as it does a large adsorbed molecule, far too high. The methods' agreement is therefore also counted without it. A value “on a cluster” is a hybrid's on the slab, corrected to the named method on a cluster that is cut from it, and so isn't independent of that hybrid's."], "members": [{"member": "strained by −3.0% in its plane", "r²SCAN+rVV10": 1.82, "CCSD(T) on a cluster": 1.98, "HSE06-D3(BJ)": 1.83, "rev-vdW-DF2": 1.71, "RPBE": 1.5, "ωB97M-V": 1.87}, {"member": "strained by −1.5% in its plane", "r²SCAN+rVV10": 1.85, "CCSD(T) on a cluster": 2.02, "HSE06-D3(BJ)": 1.86, "rev-vdW-DF2": 1.74, "RPBE": 1.53, "ωB97M-V": 1.9}, {"member": "none", "r²SCAN+rVV10": 1.87, "CCSD(T) on a cluster": 2.03, "HSE06-D3(BJ)": 1.88, "rev-vdW-DF2": 1.76, "RPBE": 1.55, "ωB97M-V": 1.92}, {"member": "strained by +1.5% in its plane", "r²SCAN+rVV10": 1.88, "CCSD(T) on a cluster": 2.04, "HSE06-D3(BJ)": 1.89, "rev-vdW-DF2": 1.78, "RPBE": 1.58, "ωB97M-V": 1.93}, {"member": "strained by +3.0% in its plane", "r²SCAN+rVV10": 1.91, "CCSD(T) on a cluster": 1.97, "HSE06-D3(BJ)": 1.86, "rev-vdW-DF2": 1.77, "RPBE": 1.66, "ωB97M-V": 1.87}], "agreement": {"margin": 0.03, "all methods but CCSD(T) on a cluster and RPBE": {"on_each_member's_sign": {"agree": 5, "disagree": 0}, "on_each_pair's_order": {"agree": 2, "disagree": 1, "too_close_to_tell": 7}}, "all methods": {"on_each_member's_sign": {"agree": 5, "disagree": 0}, "on_each_pair's_order": {"agree": 2, "disagree": 3, "too_close_to_tell": 5}}, "HSE06-D3(BJ) against r²SCAN+rVV10": {"on_each_member's_sign": {"agree": 5, "disagree": 0}, "on_each_pair's_order": {"agree": 2, "disagree": 0, "too_close_to_tell": 8}, "mean_difference": -0.002, "mean_absolute_difference_as_percent_of_the_mean_size": 1.0, "mean_absolute_difference_in_changes_between_members_as_percent_of_their_mean_size": 57.1}, "rev-vdW-DF2 against r²SCAN+rVV10": {"on_each_member's_sign": {"agree": 5, "disagree": 0}, "on_each_pair's_order": {"agree": 3, "disagree": 0, "too_close_to_tell": 7}, "mean_difference": -0.114, "mean_absolute_difference_as_percent_of_the_mean_size": 6.1, "mean_absolute_difference_in_changes_between_members_as_percent_of_their_mean_size": 38.1}, "ωB97M-V against r²SCAN+rVV10": {"on_each_member's_sign": {"agree": 5, "disagree": 0}, "on_each_pair's_order": {"agree": 2, "disagree": 1, "too_close_to_tell": 7}, "mean_difference": 0.032, "mean_absolute_difference_as_percent_of_the_mean_size": 2.6, "mean_absolute_difference_in_changes_between_members_as_percent_of_their_mean_size": 85.7}, "CCSD(T) on a cluster against r²SCAN+rVV10": {"on_each_member's_sign": {"agree": 5, "disagree": 0}, "on_each_pair's_order": {"agree": 2, "disagree": 2, "too_close_to_tell": 6}, "mean_difference": 0.142, "mean_absolute_difference_as_percent_of_the_mean_size": 7.6, "mean_absolute_difference_in_changes_between_members_as_percent_of_their_mean_size": 104.8}, "RPBE against r²SCAN+rVV10": {"on_each_member's_sign": {"agree": 5, "disagree": 0}, "on_each_pair's_order": {"agree": 5, "disagree": 0, "too_close_to_tell": 5}, "mean_difference": -0.302, "mean_absolute_difference_as_percent_of_the_mean_size": 16.2, "mean_absolute_difference_in_changes_between_members_as_percent_of_their_mean_size": 76.2}}}, {"quantity": "the largest rise on the whole way from the reactants to the products, any desorption included, in eV", "methods_and_checks": ["Plane-wave PAW DFT on slabs in the DFT code, with no zero-point terms. A learned potential proposed the structures, r²SCAN+rVV10 converged them, and any other method is a single point on those. This sort of step hasn't been checked against measurements. Where 17 of our saddles' energies from the gas were set against experiments, mostly for small molecules on silicon and metals, r²SCAN+rVV10 was off by 0.38 eV on average (70% of their mean size), and too low in 16. On the same structures the error was 0.30 eV (55%) in rev-vdW-DF2, 0.28 eV (51%) in RPBE. RPBE has no dispersion term, so can put a state that dispersion binds, as it does a large adsorbed molecule, far too high. The methods' agreement is therefore also counted without it. A value “on a cluster” is a hybrid's on the slab, corrected to the named method on a cluster that is cut from it, and so isn't independent of that hybrid's."], "members": [{"member": "strained by −3.0% in its plane", "r²SCAN+rVV10": 1.82, "CCSD(T) on a cluster": 1.98, "HSE06-D3(BJ)": 1.83, "rev-vdW-DF2": 1.71, "RPBE": 1.93, "ωB97M-V": 1.87}, {"member": "strained by −1.5% in its plane", "r²SCAN+rVV10": 1.85, "CCSD(T) on a cluster": 2.02, "HSE06-D3(BJ)": 1.86, "rev-vdW-DF2": 1.74, "RPBE": 1.94, "ωB97M-V": 1.9}, {"member": "none", "r²SCAN+rVV10": 1.87, "CCSD(T) on a cluster": 2.03, "HSE06-D3(BJ)": 1.88, "rev-vdW-DF2": 1.76, "RPBE": 1.94, "ωB97M-V": 1.92}, {"member": "strained by +1.5% in its plane", "r²SCAN+rVV10": 1.88, "CCSD(T) on a cluster": 2.04, "HSE06-D3(BJ)": 1.89, "rev-vdW-DF2": 1.78, "RPBE": 1.94, "ωB97M-V": 1.93}, {"member": "strained by +3.0% in its plane", "r²SCAN+rVV10": 1.91, "CCSD(T) on a cluster": 1.97, "HSE06-D3(BJ)": 1.86, "rev-vdW-DF2": 1.77, "RPBE": 2.01, "ωB97M-V": 1.87}], "agreement": {"margin": 0.03, "all methods but CCSD(T) on a cluster and RPBE": {"on_each_member's_sign": {"agree": 5, "disagree": 0}, "on_each_pair's_order": {"agree": 2, "disagree": 1, "too_close_to_tell": 7}}, "all methods": {"on_each_member's_sign": {"agree": 5, "disagree": 0}, "on_each_pair's_order": {"agree": 0, "disagree": 3, "too_close_to_tell": 7}}, "HSE06-D3(BJ) against r²SCAN+rVV10": {"on_each_member's_sign": {"agree": 5, "disagree": 0}, "on_each_pair's_order": {"agree": 2, "disagree": 0, "too_close_to_tell": 8}, "mean_difference": -0.002, "mean_absolute_difference_as_percent_of_the_mean_size": 1.0, "mean_absolute_difference_in_changes_between_members_as_percent_of_their_mean_size": 57.1}, "rev-vdW-DF2 against r²SCAN+rVV10": {"on_each_member's_sign": {"agree": 5, "disagree": 0}, "on_each_pair's_order": {"agree": 3, "disagree": 0, "too_close_to_tell": 7}, "mean_difference": -0.114, "mean_absolute_difference_as_percent_of_the_mean_size": 6.1, "mean_absolute_difference_in_changes_between_members_as_percent_of_their_mean_size": 38.1}, "ωB97M-V against r²SCAN+rVV10": {"on_each_member's_sign": {"agree": 5, "disagree": 0}, "on_each_pair's_order": {"agree": 2, "disagree": 1, "too_close_to_tell": 7}, "mean_difference": 0.032, "mean_absolute_difference_as_percent_of_the_mean_size": 2.6, "mean_absolute_difference_in_changes_between_members_as_percent_of_their_mean_size": 85.7}, "CCSD(T) on a cluster against r²SCAN+rVV10": {"on_each_member's_sign": {"agree": 5, "disagree": 0}, "on_each_pair's_order": {"agree": 2, "disagree": 2, "too_close_to_tell": 6}, "mean_difference": 0.142, "mean_absolute_difference_as_percent_of_the_mean_size": 7.6, "mean_absolute_difference_in_changes_between_members_as_percent_of_their_mean_size": 104.8}, "RPBE against r²SCAN+rVV10": {"on_each_member's_sign": {"agree": 5, "disagree": 0}, "on_each_pair's_order": {"agree": 3, "disagree": 0, "too_close_to_tell": 7}, "mean_difference": 0.086, "mean_absolute_difference_as_percent_of_the_mean_size": 4.6, "mean_absolute_difference_in_changes_between_members_as_percent_of_their_mean_size": 61.9}}}, {"quantity": "the saddle's energy from the gas, in eV", "methods_and_checks": ["Plane-wave PAW DFT on slabs in the DFT code, with no zero-point terms. A learned potential proposed the structures, r²SCAN+rVV10 converged them, and any other method is a single point on those. This sort of step hasn't been checked against measurements. Where 17 of our saddles' energies from the gas were set against experiments, mostly for small molecules on silicon and metals, r²SCAN+rVV10 was off by 0.38 eV on average (70% of their mean size), and too low in 16. On the same structures the error was 0.30 eV (55%) in rev-vdW-DF2, 0.28 eV (51%) in RPBE. RPBE has no dispersion term, so can put a state that dispersion binds, as it does a large adsorbed molecule, far too high. The methods' agreement is therefore also counted without it. A value “on a cluster” is a hybrid's on the slab, corrected to the named method on a cluster that is cut from it, and so isn't independent of that hybrid's."], "members": [{"member": "strained by −3.0% in its plane", "r²SCAN+rVV10": 1.53, "CCSD(T) on a cluster": 1.56, "HSE06-D3(BJ)": 1.34, "rev-vdW-DF2": 1.41, "RPBE": 1.93, "ωB97M-V": 1.43}, {"member": "strained by −1.5% in its plane", "r²SCAN+rVV10": 1.53, "CCSD(T) on a cluster": 1.56, "HSE06-D3(BJ)": 1.35, "rev-vdW-DF2": 1.41, "RPBE": 1.94, "ωB97M-V": 1.43}, {"member": "none", "r²SCAN+rVV10": 1.53, "CCSD(T) on a cluster": 1.55, "HSE06-D3(BJ)": 1.35, "rev-vdW-DF2": 1.41, "RPBE": 1.94, "ωB97M-V": 1.43}, {"member": "strained by +1.5% in its plane", "r²SCAN+rVV10": 1.53, "CCSD(T) on a cluster": 1.55, "HSE06-D3(BJ)": 1.35, "rev-vdW-DF2": 1.41, "RPBE": 1.94, "ωB97M-V": 1.42}, {"member": "strained by +3.0% in its plane", "r²SCAN+rVV10": 1.53, "CCSD(T) on a cluster": 1.47, "HSE06-D3(BJ)": 1.3, "rev-vdW-DF2": 1.38, "RPBE": 2.01, "ωB97M-V": 1.35}], "agreement": {"margin": 0.03, "all methods but CCSD(T) on a cluster and RPBE": {"on_each_member's_sign": {"agree": 5, "disagree": 0}, "on_each_pair's_order": {"agree": 0, "disagree": 0, "too_close_to_tell": 10}}, "all methods": {"on_each_member's_sign": {"agree": 5, "disagree": 0}, "on_each_pair's_order": {"agree": 0, "disagree": 4, "too_close_to_tell": 6}}, "HSE06-D3(BJ) against r²SCAN+rVV10": {"on_each_member's_sign": {"agree": 5, "disagree": 0}, "on_each_pair's_order": {"agree": 0, "disagree": 0, "too_close_to_tell": 10}, "mean_difference": -0.192, "mean_absolute_difference_as_percent_of_the_mean_size": 12.5, "mean_absolute_difference_in_changes_between_members_as_percent_of_their_mean_size": null}, "rev-vdW-DF2 against r²SCAN+rVV10": {"on_each_member's_sign": {"agree": 5, "disagree": 0}, "on_each_pair's_order": {"agree": 0, "disagree": 0, "too_close_to_tell": 10}, "mean_difference": -0.126, "mean_absolute_difference_as_percent_of_the_mean_size": 8.2, "mean_absolute_difference_in_changes_between_members_as_percent_of_their_mean_size": null}, "ωB97M-V against r²SCAN+rVV10": {"on_each_member's_sign": {"agree": 5, "disagree": 0}, "on_each_pair's_order": {"agree": 0, "disagree": 0, "too_close_to_tell": 10}, "mean_difference": -0.118, "mean_absolute_difference_as_percent_of_the_mean_size": 7.7, "mean_absolute_difference_in_changes_between_members_as_percent_of_their_mean_size": null}, "CCSD(T) on a cluster against r²SCAN+rVV10": {"on_each_member's_sign": {"agree": 5, "disagree": 0}, "on_each_pair's_order": {"agree": 0, "disagree": 0, "too_close_to_tell": 10}, "mean_difference": 0.008, "mean_absolute_difference_as_percent_of_the_mean_size": 2.1, "mean_absolute_difference_in_changes_between_members_as_percent_of_their_mean_size": null}, "RPBE against r²SCAN+rVV10": {"on_each_member's_sign": {"agree": 5, "disagree": 0}, "on_each_pair's_order": {"agree": 0, "disagree": 0, "too_close_to_tell": 10}, "mean_difference": 0.422, "mean_absolute_difference_as_percent_of_the_mean_size": 27.6, "mean_absolute_difference_in_changes_between_members_as_percent_of_their_mean_size": null}}}, {"quantity": "the adsorption energy, in eV", "methods_and_checks": ["Plane-wave PAW DFT on slabs in the DFT code, with no zero-point terms. A learned potential proposed the structures, r²SCAN+rVV10 converged them, and any other method is a single point on those. This sort of step hasn't been checked against measurements. Where 17 of our saddles' energies from the gas were set against experiments, mostly for small molecules on silicon and metals, r²SCAN+rVV10 was off by 0.38 eV on average (70% of their mean size), and too low in 16. On the same structures the error was 0.30 eV (55%) in rev-vdW-DF2, 0.28 eV (51%) in RPBE. RPBE has no dispersion term, so can put a state that dispersion binds, as it does a large adsorbed molecule, far too high. The methods' agreement is therefore also counted without it. A value “on a cluster” is a hybrid's on the slab, corrected to the named method on a cluster that is cut from it, and so isn't independent of that hybrid's."], "members": [{"member": "strained by −3.0% in its plane", "r²SCAN+rVV10": -0.29, "CCSD(T) on a cluster": -0.42, "HSE06-D3(BJ)": -0.49, "rev-vdW-DF2": -0.3, "RPBE": 0.43, "ωB97M-V": -0.44}, {"member": "strained by −1.5% in its plane", "r²SCAN+rVV10": -0.32, "CCSD(T) on a cluster": -0.47, "HSE06-D3(BJ)": -0.51, "rev-vdW-DF2": -0.33, "RPBE": 0.41, "ωB97M-V": -0.47}, {"member": "none", "r²SCAN+rVV10": -0.34, "CCSD(T) on a cluster": -0.47, "HSE06-D3(BJ)": -0.53, "rev-vdW-DF2": -0.35, "RPBE": 0.39, "ωB97M-V": -0.49}, {"member": "strained by +1.5% in its plane", "r²SCAN+rVV10": -0.36, "CCSD(T) on a cluster": -0.49, "HSE06-D3(BJ)": -0.55, "rev-vdW-DF2": -0.37, "RPBE": 0.37, "ωB97M-V": -0.51}, {"member": "strained by +3.0% in its plane", "r²SCAN+rVV10": -0.37, "CCSD(T) on a cluster": -0.5, "HSE06-D3(BJ)": -0.55, "rev-vdW-DF2": -0.39, "RPBE": 0.35, "ωB97M-V": -0.52}], "agreement": {"margin": 0.03, "all methods but CCSD(T) on a cluster and RPBE": {"on_each_member's_sign": {"agree": 5, "disagree": 0}, "on_each_pair's_order": {"agree": 5, "disagree": 0, "too_close_to_tell": 5}}, "all methods": {"on_each_member's_sign": {"agree": 0, "disagree": 5}, "on_each_pair's_order": {"agree": 3, "disagree": 0, "too_close_to_tell": 7}}, "HSE06-D3(BJ) against r²SCAN+rVV10": {"on_each_member's_sign": {"agree": 5, "disagree": 0}, "on_each_pair's_order": {"agree": 5, "disagree": 0, "too_close_to_tell": 5}, "mean_difference": -0.19, "mean_absolute_difference_as_percent_of_the_mean_size": 56.5, "mean_absolute_difference_in_changes_between_members_as_percent_of_their_mean_size": 20.0}, "rev-vdW-DF2 against r²SCAN+rVV10": {"on_each_member's_sign": {"agree": 5, "disagree": 0}, "on_each_pair's_order": {"agree": 5, "disagree": 0, "too_close_to_tell": 5}, "mean_difference": -0.012, "mean_absolute_difference_as_percent_of_the_mean_size": 3.6, "mean_absolute_difference_in_changes_between_members_as_percent_of_their_mean_size": 10.0}, "ωB97M-V against r²SCAN+rVV10": {"on_each_member's_sign": {"agree": 5, "disagree": 0}, "on_each_pair's_order": {"agree": 5, "disagree": 0, "too_close_to_tell": 5}, "mean_difference": -0.15, "mean_absolute_difference_as_percent_of_the_mean_size": 44.6, "mean_absolute_difference_in_changes_between_members_as_percent_of_their_mean_size": 0.0}, "CCSD(T) on a cluster against r²SCAN+rVV10": {"on_each_member's_sign": {"agree": 5, "disagree": 0}, "on_each_pair's_order": {"agree": 3, "disagree": 0, "too_close_to_tell": 7}, "mean_difference": -0.134, "mean_absolute_difference_as_percent_of_the_mean_size": 39.9, "mean_absolute_difference_in_changes_between_members_as_percent_of_their_mean_size": 20.0}, "RPBE against r²SCAN+rVV10": {"on_each_member's_sign": {"agree": 0, "disagree": 5}, "on_each_pair's_order": {"agree": 5, "disagree": 0, "too_close_to_tell": 5}, "mean_difference": 0.726, "mean_absolute_difference_as_percent_of_the_mean_size": 216.1, "mean_absolute_difference_in_changes_between_members_as_percent_of_their_mean_size": 15.0}}}, {"quantity": "the reaction energy, in eV", "methods_and_checks": ["Plane-wave PAW DFT on slabs in the DFT code, with no zero-point terms. A learned potential proposed the structures, r²SCAN+rVV10 converged them, and any other method is a single point on those. This sort of step hasn't been checked against measurements. Where 17 of our saddles' energies from the gas were set against experiments, mostly for small molecules on silicon and metals, r²SCAN+rVV10 was off by 0.38 eV on average (70% of their mean size), and too low in 16. On the same structures the error was 0.30 eV (55%) in rev-vdW-DF2, 0.28 eV (51%) in RPBE. RPBE has no dispersion term, so can put a state that dispersion binds, as it does a large adsorbed molecule, far too high. The methods' agreement is therefore also counted without it. A value “on a cluster” is a hybrid's on the slab, corrected to the named method on a cluster that is cut from it, and so isn't independent of that hybrid's."], "members": [{"member": "strained by −3.0% in its plane", "r²SCAN+rVV10": -0.28, "CCSD(T) on a cluster": -0.33, "HSE06-D3(BJ)": -0.38, "rev-vdW-DF2": -0.31, "RPBE": -0.06, "ωB97M-V": -0.32}, {"member": "strained by −1.5% in its plane", "r²SCAN+rVV10": -0.29, "CCSD(T) on a cluster": -0.34, "HSE06-D3(BJ)": -0.39, "rev-vdW-DF2": -0.32, "RPBE": -0.09, "ωB97M-V": -0.33}, {"member": "none", "r²SCAN+rVV10": -0.29, "CCSD(T) on a cluster": -0.34, "HSE06-D3(BJ)": -0.39, "rev-vdW-DF2": -0.32, "RPBE": -0.11, "ωB97M-V": -0.33}, {"member": "strained by +1.5% in its plane", "r²SCAN+rVV10": -0.29, "CCSD(T) on a cluster": -0.34, "HSE06-D3(BJ)": -0.39, "rev-vdW-DF2": -0.32, "RPBE": -0.11, "ωB97M-V": -0.33}, {"member": "strained by +3.0% in its plane", "r²SCAN+rVV10": -0.29, "CCSD(T) on a cluster": -0.34, "HSE06-D3(BJ)": -0.39, "rev-vdW-DF2": -0.32, "RPBE": -0.11, "ωB97M-V": -0.33}], "agreement": {"margin": 0.03, "all methods but CCSD(T) on a cluster and RPBE": {"on_each_member's_sign": {"agree": 5, "disagree": 0}, "on_each_pair's_order": {"agree": 0, "disagree": 0, "too_close_to_tell": 10}}, "all methods": {"on_each_member's_sign": {"agree": 5, "disagree": 0}, "on_each_pair's_order": {"agree": 0, "disagree": 0, "too_close_to_tell": 10}}, "HSE06-D3(BJ) against r²SCAN+rVV10": {"on_each_member's_sign": {"agree": 5, "disagree": 0}, "on_each_pair's_order": {"agree": 0, "disagree": 0, "too_close_to_tell": 10}, "mean_difference": -0.1, "mean_absolute_difference_as_percent_of_the_mean_size": 34.7, "mean_absolute_difference_in_changes_between_members_as_percent_of_their_mean_size": null}, "rev-vdW-DF2 against r²SCAN+rVV10": {"on_each_member's_sign": {"agree": 5, "disagree": 0}, "on_each_pair's_order": {"agree": 0, "disagree": 0, "too_close_to_tell": 10}, "mean_difference": -0.03, "mean_absolute_difference_as_percent_of_the_mean_size": 10.4, "mean_absolute_difference_in_changes_between_members_as_percent_of_their_mean_size": null}, "ωB97M-V against r²SCAN+rVV10": {"on_each_member's_sign": {"agree": 5, "disagree": 0}, "on_each_pair's_order": {"agree": 0, "disagree": 0, "too_close_to_tell": 10}, "mean_difference": -0.04, "mean_absolute_difference_as_percent_of_the_mean_size": 13.9, "mean_absolute_difference_in_changes_between_members_as_percent_of_their_mean_size": null}, "CCSD(T) on a cluster against r²SCAN+rVV10": {"on_each_member's_sign": {"agree": 5, "disagree": 0}, "on_each_pair's_order": {"agree": 0, "disagree": 0, "too_close_to_tell": 10}, "mean_difference": -0.05, "mean_absolute_difference_as_percent_of_the_mean_size": 17.4, "mean_absolute_difference_in_changes_between_members_as_percent_of_their_mean_size": null}, "RPBE against r²SCAN+rVV10": {"on_each_member's_sign": {"agree": 5, "disagree": 0}, "on_each_pair's_order": {"agree": 0, "disagree": 0, "too_close_to_tell": 10}, "mean_difference": 0.192, "mean_absolute_difference_as_percent_of_the_mean_size": 66.7, "mean_absolute_difference_in_changes_between_members_as_percent_of_their_mean_size": null}}}]}